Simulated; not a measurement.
{"formula": "PbO", "space_group": "P4/nmm", "property": "doping limits", "method": {"name": "r²SCAN+rVV10 supercells of the charged native defects, at one k-point, corrected for their size, and set against HSE06's band edges, with the energies of some that come near setting a limit from a larger supercell of 100 atoms", "program": "VASP 6.6.1, with our DFT code for the band edges and the permittivity, and pydefect 0.10.1 for the correction", "known_error": "Where two crystals' limits differed by 0.75 eV or more, the one with the lower value had reached the higher measured carrier density in 26 of 26 p-type pairs, mostly against three oxides, and 36 of 47 n-type ones, and in wide gaps the limits can be too hopeful by 0.7 eV or more."}, "notes": ["The limits are from vacancies of Pb and O; interstitial Pb and O; the antisites O on Pb and Pb on O. Net charges are in brackets, with any spin. With its electrons paired, each is taken at its usual charges, or, if it has none, at growing charges of both signs, up to one that is too great for it, and beyond 4 only as far as its ions' full charges lead. Unpaired electrons are tried where one of those states has a level for them. A listed state needn't be the defect's stable one anywhere in the gap, and at a high charge may include carriers that the host traps beside it. The supercell has 48 atoms, and its images lie 10.2 Å apart. There, at one mean-value k-point, away from Γ, VASP relaxed 34 defect structures with PBEsol, and then, with r²SCAN+rVV10, each defect's best at each charge that it held. A relaxation stops, often at its first step in the second functional, once it is predicted to gain under 4 meV more in the first or 8 meV in the second, and that gain is counted. One that runs out of steps may have up to 50 meV left. The size correction (after Kumagai and Oba) uses a static permittivity of 8.5 to 19.5 by axis.", "A limit is the Fermi level at which the first of these native defects costs nothing, and says nothing of whether a dopant dissolves or is shallow.", "The remaining notes are on the crystal's structure and ground state.", "The gap in r²SCAN+rVV10 is typically 20 to 30% too narrow, by our tests."], "values": {"host_band_gap_eV": 1.89, "p_type_limit_above_valence_band_eV": 0.04, "n_type_limit_below_conduction_band_eV": -0.58, "growth_for_these_limits": "the best for each doping"}, "structure": {"origin_choice": 2, "cell": {"a": 3.979, "c": 5.012}, "sites": [["Pb", "2c", 0.25, 0.25, 0.2363], ["O", "2a", 0.75, 0.25, 0]], "relaxed_in": "r²SCAN+rVV10", "starting_structure": "a measured one from the Crystallography Open Database"}, "ground_state": {"method": "r²SCAN+rVV10", "program": "our DFT code", "energy_above_hull_meV_per_atom": 0, "magnetic_order": "none"}, "notes_on_the_results": {"notes": ["Aligned by the mean electrostatic potential, HSE06's valence-band top lies 0.26 eV below r²SCAN+rVV10's, and its conduction-band bottom 0.13 eV above r²SCAN+rVV10's, whose gap is 1.50 eV with the supercell's settings. These values leave out spin–orbit coupling, which narrows the ground state's gap by 0.05 eV. The chemical potentials are bounded by the crystal's competing phases, calculated in our DFT code with r²SCAN+rVV10 at 0 K, and by O₂ at 1000 K and 1 bar, with free energies from CODATA and the NIST-JANAF tables. Any lower form of its own formula is ignored.", "With r²SCAN+rVV10, VASP also relaxed the defects that come within 0.2 eV of setting a limit in a larger supercell, of 100 atoms whose images lie 12.9 Å apart, and corrected them likewise. That changed their energies by +0.03 eV for the O vacancy (2+), +0.04 eV for interstitial O (2−) and +0.03 eV for the Pb vacancy (2−). The results include those changes, while the structures and the other defects' energies are the first cell's. The first cell alone gave a p-type limit of 0.06 eV and an n-type limit of −0.56 eV. In our tests, doubling the cell once more moved such defects' pinning levels by 0.03 eV on average, either way, and by 0.16 at most.", "p-type limit: 0.04 eV, counted from the valence-band top into the gap. With the Fermi level there, the O vacancy (2+) costs nothing. By HSE06's edges that is too near the edge to tell whether p-type doping is hindered. This is in the growth that favours p-type doping most, with chemical potentials, counted from the elements at 0 K, of −1.44 eV for Pb and −1.10 eV for O, in equilibrium with O₂ gas at 1000 K and 1 bar.", "In that growth, with the Fermi level at the valence-band top, the formation energies, in the order in which the donors would pin it, are −0.08 eV for the O vacancy (2+), 3.26 eV for Pb on O (4+), 3.71 eV for Pb on O (3+, spin 1/2), 1.35 eV for the O vacancy (+, spin 1/2), 2.86 eV for interstitial Pb (2+), 4.78 eV for Pb on O (2+), 4.25 eV for interstitial Pb (+, spin 1/2) and 5.47 eV for Pb on O (+, spin 1/2). Around the O vacancy (2+), its 4 nearest Pb (at first 2.32 Å away) move about 0.15 Å outwards, and its 4 nearest O (at first 2.81 Å away) move about 0.3 Å inwards.", "n-type limit: −0.58 eV, counted from the conduction-band bottom into the gap, and so inside the band. Only with the Fermi level there would interstitial O (2−) cost nothing. This is in the growth that favours n-type doping most, with chemical potentials, counted from the elements at 0 K, of 0.00 eV for Pb and −2.54 eV for O, in equilibrium with elemental Pb.", "In that growth, with the Fermi level at the conduction-band bottom, the formation energies, in the order in which the acceptors would pin it, are 1.16 eV for interstitial O (2−), 1.45 eV for the Pb vacancy (2−), 3.38 eV for O on Pb (4−), 4.19 eV for O on Pb (3−, spin 1/2), 5.61 eV for Pb on O (4−), 4.57 eV for Pb on O (3−, spin 1/2), 3.74 eV for Pb on O (2−), 1.89 eV for interstitial O (−, spin 1/2), 4.98 eV for O on Pb (2−), 3.80 eV for Pb on O (−, spin 1/2) and 5.89 eV for O on Pb (−, spin 1/2). Where a defect costs more at a greater charge, by these energies it never takes that charge with the Fermi level in the gap. Interstitial O (2−) has 4 Pb at 2.36 Å and 2 O at 2.77 Å.", "Interstitial Pb (4+), interstitial Pb (3+), O on Pb (2+) and O on Pb (+) are left out, since each doesn't hold that charge here, and takes electrons from the valence band or from distant atoms. Whether a defect holds a charge was tested only in PBEsol or r²SCAN, so a state that is left out might be held with the Fermi level between r²SCAN's band edge and HSE06's. The p-type limit lies beyond r²SCAN's own band edge, so such a state could pin the Fermi level sooner. A hole or an electron in a wide orbital that is made of a band's own states is taken to move with that band's edge from r²SCAN to HSE06. The formation energies above include that change, which is 0.27 eV for Pb on O (4−) and 0.13 eV for Pb on O (3−, spin 1/2)."]}, "run_times": {"this_property": ["Our DFT code, r²SCAN single point, 2 runs (4 atoms): 4 s (108 k-points) and 4 s (490 k-points) on 4 vCPUs (Intel Xeon).", "Our DFT code, r²SCAN single point with band energies, 3 runs (4 atoms): from 3 s (108 k-points, bands at 89 k-points) to 5 s (216 k-points, bands at 4 k-points) on 4 vCPUs, summing to 12 s.", "Our DFT code, HSE06 single point with band energies (4 atoms, 108 k-points, bands at 1 k-point): 11 s on 16 vCPUs (AMD EPYC).", "Our DFT code, r²SCAN DFPT Γ-point phonons, permittivity and Born charges with their ground state (4 atoms, 192 k-points, further k-points of its own for the field's response): 22 s on 4 vCPUs (AMD EPYC).", "pydefect, finite-size charge corrections, 56 runs: 2 to 5 s each on 4 vCPUs, summing to 2.8 min.", "Its runs, timed or not, include those on the perfect crystal, and any on an element, but not those behind its hull of competing phases."]}}